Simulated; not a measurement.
{"formula": "CsLi2ICl2", "space_group": "P2_1/m", "property": "Bader charges", "method": {"name": "r²SCAN+rVV10, with Bader's analysis of the density", "program": "our DFT code", "known_error": "In our tests on over 100 crystals, our DFT code's and VASP's mean charges of an element differed by 0.01 e in the median, and by about 0.3 e at most, in perchlorates, where our DFT code's match a calculation with all the electrons."}, "notes": ["A Bader charge is not an oxidation state: in a salt it's usually smaller, and in an alloy it also counts how the atoms share the space.", "Our own script averages the atoms' charges, and gives any maximum of the density on a bond between two like atoms of a non-metal or metalloid to those atoms.", "The values leave out spin–orbit coupling.", "The remaining notes are on the crystal's structure and ground state.", "The gap of a halide in r²SCAN+rVV10 is typically 25 to 35% too narrow, by our tests.", "With spin–orbit coupling a gap in r²SCAN+rVV10 is usually too narrow, so it needn't be nearer the real one than the gap without."], "structure": {"cell": {"a": 7.544, "b": 5.995, "c": 8.269, "beta": 105.97}, "sites": [["Cs", "2e", 0.1568, 0.25, 0.328], ["Li", "4f", 0.3549, 0.001, 0.8007], ["I", "2e", 0.6779, 0.25, 0.9221], ["Cl", "2e", 0.12, 0.25, 0.7366], ["Cl", "2e", 0.6393, 0.25, 0.4026]], "relaxed_in": "r²SCAN+rVV10", "starting_structure": "a calculated one from the Alexandria database"}, "values": {"mean_charges_e": {"Cs": 0.87, "Li": 0.89, "I": -0.86, "Cl": -0.89}, "mean_basin_volumes_Å3": {"Cs": 39.8, "Li": 3.6, "I": 56.2, "Cl": 37.9}}, "ground_state": {"method": "r²SCAN+rVV10", "program": "our DFT code", "energy_above_hull_meV_per_atom": 79, "magnetic_order": "none"}, "run_times": {"this_property": ["Our DFT code, r²SCAN+rVV10 single point with Bader charges (12 atoms, 120 k-points): 6 s on 16 vCPUs (AMD EPYC)."]}}